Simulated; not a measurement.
{"step": "CHCHCCHO* + O* → CHCHCCO* + OH*", "face": "Rh(100)", "about": "Part of a network of reactions for the thermal atomic layer deposition of Rh on itself. The slab was cut from the crystal at rev-vdW-DF2's lattice (a = 3.811 Å), and is 7.6 Å thick, with its lowest 60% of atoms held. In rev-vdW-DF2 its surface energy is 14% above that of the lowest face that was tried, (111). In rev-vdW-DF2's tests of this slab with Cl, CO and an adatom, a finer k-mesh than the energies' moved an energy of adsorption by up to 0.01 eV (0.6%), a wider cell (where the site was the same) by 0.007 eV (0.4%), and more held layers by 0.02 eV (1.1%), where the percentages are of those energies' mean size.", "method": "Plane-wave PAW DFT in our DFT code. rev-vdW-DF2 made the structures and vibrations, from starts that learned potentials proposed, and r²SCAN+rVV10, optB88-vdW and RPBE are single points on those structures. optB88-vdW is close kin to rev-vdW-DF2, so their agreement shows little, and RPBE has no dispersion, so it binds large fragments too weakly. A star marks what is adsorbed. Each fragment is alone in its cell on a clean face, where a film that grows is crowded and rough. Energies are electronic, with no zero-point energy unless they say so. The slab is Rh80, with its lowest 48 atoms held, in a cell of 1.16 nm² by 25 Å, with a dipole correction. Its k-mesh is 2×2 shifted for structures and 3×3 for energies, which are extrapolated from a Gaussian smearing of 0.2 eV. Each energy had a search for lower electronic states. rev-vdW-DF2's also tested for a magnet, and the other methods have spin only where it found one. Wavenumbers are with the slab held still, so by the reduced mass the stretch of a bond to one of its atoms is too low, by up to about half where that atom is much the lighter. Reactants and products are each at their lowest found, and apart, from runs that aren't among those timed here. Atoms count as bonded within 1.22 times the sum of their covalent radii plus 0.1 Å, and hollows of different stacking aren't told apart.", "search": "The learned potential PET-MAD began 18 scans and 40 guesses with the bonds half made, and refined the lowest, which it also tried at 24 other places. Another learned potential climbed from 32 copies of the lowest tops. DFT tried 3 of the lowest paths, and a lower one may exist. Moves between sites and conformers are taken to be faster than the step. One calculator jumped between all these structures, which is the likely cause of any warning on its trajectory's energy.", "known_errors": ["Against 15 barriers of small molecules on Ru, Rh, Ir and NiAl, derived from measurements (three are those of functionals that match molecular beams, one of them RPBE), the mean absolute error was 0.41 eV (46% of the mean size) in rev-vdW-DF2, 0.50 (55%) in r²SCAN+rVV10, 0.35 (39%) in optB88-vdW and 0.16 (18%) in RPBE. On average rev-vdW-DF2 put the 7 from the gas 0.56 eV (77%) too low, the 5 splittings on the surface 0.29 eV (31%) too low and the 3 recombinations 0.28 eV (22%) too high. In rev-vdW-DF2, 29 differences between them of over 0.2 eV (0.87 on average) were 58% off, and 86% had the right sign. So rev-vdW-DF2 missed our pass mark (0.2 eV and 25%, with differences under 50% off and 85% right in sign). RPBE met it. Trends between faces are barely tested. No measured case had a halogen, a precursor or a large ligand, or was on Mo or a silicide.", "A random 162 steps were searched again on PET-MAD alone, about three times as hard and from another seed. In rev-vdW-DF2 its top was over 0.1 eV lower (about 14% of a typical barrier) in 24, and that much higher in 11. Only 10 of the lower ones were converged saddles that lead to the products, and those were at most 0.5 eV lower.", "As a test of the program alone, VASP made r²SCAN+rVV10 single points on the same structures for 1099 steps of smaller fragments without spin. Its barriers differed from our DFT code's by a mean 0.004 eV (0.6% of their mean size), and by at most 0.03."], "outcome": "The top is a saddle that was converged on DFT's forces, with a negative curvature along its mode. DFT relaxations from its two sides gave the structures before and after it. Those could stop at 0.05 eV/Å, so either may be a shelf and no true minimum.", "top_above_the_reactants_eV": {"rev-vdW-DF2": 1.55, "r²SCAN+rVV10": 1.73, "optB88-vdW": 1.58, "RPBE": 1.49, "range": "0.24 eV, 15% of their mean size (0.18 eV without RPBE)"}, "reaction_energy_eV": {"rev-vdW-DF2": 0.15, "r²SCAN+rVV10": 0.28, "optB88-vdW": 0.16, "RPBE": -0.17, "range": "0.45 eV, 237% of their mean size (0.13 eV without RPBE)", "signs": "differ, but only by RPBE's"}, "rates": {"about": "By transition-state theory, at kT/h over the highest in free energy of the top and the two sides, with no tunnelling, diffusion or count of equivalent paths. Where two fragments meet, a constant is per site, and is to be multiplied by both coverages. The adsorbate's atoms vibrate harmonically on a rigid slab, with imaginary modes and those under 50 cm⁻¹ raised to that, which understates the entropy of what is loosely bound.", "°C": [200, 300, 400], "forward": {"rev-vdW-DF2_zero_point_change_to_the_top_eV": -0.15, "rev-vdW-DF2_prefactor_over_the_top_at_300_°C_per_s": "6.1e+12", "log10_rate_constant_per_s": {"rev-vdW-DF2": [-2.2, 0.5, 2.3], "r²SCAN+rVV10": [-4.1, -1.1, 1.0], "optB88-vdW": [-2.5, 0.2, 2.1], "RPBE": [-1.5, 1.0, 2.8], "range": [2.6, 2.1, 1.8], "range_without_RPBE": [1.9, 1.6, 1.3]}}, "backward": {"rev-vdW-DF2_zero_point_change_to_the_top_eV": -0.12, "rev-vdW-DF2_prefactor_over_the_top_at_300_°C_per_s": "9.3e+11", "log10_rate_constant_per_s": {"rev-vdW-DF2": [-1.6, 0.8, 2.4], "r²SCAN+rVV10": [-2.1, 0.4, 2.1], "optB88-vdW": [-1.8, 0.6, 2.3], "RPBE": [-4.4, -1.5, 0.5], "range": [2.8, 2.3, 1.9], "range_without_RPBE": [0.5, 0.4, 0.3]}}}, "in_rev-vdW-DF2": {"apart": {"CHCHCCHO*": "C to 2 Rh (×2); C to 1 Rh (×2); O to 2 Rh", "O*": "O to 4 Rh", "CHCHCCO*": "C to 2 Rh (×2); C to 1 Rh (×2)", "OH*": "O to 2 Rh"}, "along_the_path": {"before": {"eV_against_the_top_on_the_structures_mesh": -1.39, "parting_C6–H7_Å": 1.1, "forming_H7–O9_Å": 3.22, "bonded": "C to 2 Rh (×2); C to 1 Rh (×2); O to 2 Rh (×2)"}, "top": {"eV_against_the_top_on_the_structures_mesh": 0.0, "parting_C6–H7_Å": 1.48, "forming_H7–O9_Å": 1.25, "bonded": "C to 2 Rh (×3); C to 1 Rh; O to 1 Rh; O to 2 Rh"}, "after": {"eV_against_the_top_on_the_structures_mesh": -1.18, "parting_C6–H7_Å": 2.54, "forming_H7–O9_Å": 0.98, "bonded": "C to 2 Rh (×2); C to 1 Rh (×2); O to 2 Rh"}}, "at_the_top": {"bonds_to_the_slab_Å": {"C1–Rh(s)": [2.01, 2.1], "C3–Rh(s)": [2.48], "C5–Rh(s)": [2.05, 2.07], "C6–Rh(s)": [2.22, 2.52], "O8–Rh(s)": [2.08], "O9–Rh(s)": [2.01, 2.02]}, "own_bonds_Å": {"C1–H2": 1.1, "C1–C3": 1.42, "C3–H4": 1.1, "C3–C5": 1.44, "C5–C6": 1.46, "C6–O8": 1.31, "H7–O9": 1.25}, "bader_charge_e": -1.35, "bader_charges_e": {"C1": -0.22, "H2": 0.06, "C3": -0.05, "H4": 0.06, "C5": -0.2, "C6": 0.43, "H7": 0.41, "O8": -1.0, "O9": -0.85}, "work_function_eV": {"clean": 5.37, "with_it": 5.24}, "d_band_centre_of_the_bonded_atoms_when_clean_eV": -1.69, "largest_move_of_a_slab_atom_Å": 0.13, "wavenumbers_cm-1": "1610i 116 152 224 281 332 337 360 394 426 471 471 510 541 633 731 854 922 1045 1145 1164 1183 1218 1310 1353 2985 3002", "structure_Å": "C1 0.00 0.00 1.62; H2 -0.02 0.85 2.32; C3 -0.61 -1.22 2.04; H4 -1.33 -1.19 2.87; C5 -0.19 -2.51 1.56; C6 -0.96 -3.72 1.81; H7 -2.43 -3.80 1.85; O8 -0.41 -4.91 1.73; O9 -3.63 -3.95 1.51; Rh(s) 1.28 0.08 0.08; Rh(s) -1.45 0.09 0.11; Rh(s) 1.27 -2.61 0.10; Rh(s) -1.46 -2.61 -0.05; Rh(s) -1.43 -5.40 -0.01; Rh(s) -4.09 -5.33 0.12; Rh(s) -4.12 -2.60 0.11"}}, "run_times": ["a search for a fragment's poses with the learned potential PET-MAD (88 atoms): 897 s on 16 vCPUs (Intel Xeon).", "a search for a step's saddles with the learned potential PET-MAD (89 atoms): 3,363 s on 16 vCPUs (Intel Xeon).", "rev-vdW-DF2 search for a saddle and its ends in our DFT code, with the learned potential PET-MAD choosing the steps (89 atoms): 2,026 s on 16 vCPUs (AMD EPYC).", "rev-vdW-DF2 relaxation of a slab in our DFT code (80 atoms): 67 s on 16 vCPUs (Intel Xeon).", "rev-vdW-DF2 single point on a slab in our DFT code, with a search for lower electronic states, 3 runs (80 to 89 atoms): 36 to 862 s each on 16 vCPUs (AMD EPYC, Intel Xeon).", "r²SCAN+rVV10 single point on a slab in our DFT code, with a search for lower electronic states, 2 runs (80 to 89 atoms): 157 to 214 s each on 16 vCPUs (AMD EPYC).", "optB88-vdW single point on a slab in our DFT code, with a search for lower electronic states, 2 runs (80 to 89 atoms): 129 to 134 s each on 16 vCPUs (Intel Xeon).", "RPBE single point on a slab in our DFT code, with a search for lower electronic states, 2 runs (80 to 89 atoms): 98 to 153 s each on 16 vCPUs (Intel Xeon).", "searches for saddles and their ends with a learned potential, and not DFT (89 atoms): 10 s on one shared H100.", "rev-vdW-DF2 force constants of an adsorbate by finite differences in our DFT code, 2 runs (89 atoms): 978 to 1,807 s each on 16 vCPUs (Intel Xeon)."]}